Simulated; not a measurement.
{"formula": "Mg5In4Al", "space_group": "P4/mmm", "property": "plasma frequency and Fermi velocity", "method": {"name": "r²SCAN", "program": "The DFT code and BoltzTraP2 26.3.1", "known_error": "In our tests on 28 metals, its plasma frequencies missed the measured ones by 13% in the median and were mostly too high, most of all in the magnets Fe and FeSn, at 1.7 and 2.6 times the measured."}, "notes": ["BoltzTraP2 interpolated the bands from 1520 irreducible k-points. The sums over the Fermi surface are at 300 K, without spin–orbit coupling. The plasma frequency is Drude's, unscreened. All electrons are taken to have one mean free path λ, which isn't calculated. Correlations that make electrons heavier are left out."], "caution": "The crystal's structure or ground state is in some doubt; see the notes after the results.", "structure": {"cell": {"a": 3.506, "c": 17.916}, "sites": [["Mg", "1a", 0, 0, 0], ["Mg", "2g", 0, 0, 0.2093], ["Mg", "2g", 0, 0, 0.4125], ["In", "2h", 0.5, 0.5, 0.1047], ["In", "2h", 0.5, 0.5, 0.3126], ["Al", "1d", 0.5, 0.5, 0.5]], "relaxed_in": "r²SCAN", "starting_structure": "a calculated one from the Alexandria database"}, "values": {"plasma_frequency_eV": 8.82, "rms_fermi_velocity_1e5_m_per_s": 13.2, "resistivity_times_mean_free_path_1e-16_ohm_m2": 8.79, "lowest_plasma_frequency_eV": 8.78, "highest_plasma_frequency_eV": 8.91, "resistivity_times_mean_free_path_along_best_axis_1e-16_ohm_m2": 8.6, "resistivity_times_mean_free_path_along_worst_axis_1e-16_ohm_m2": 8.88}, "ground_state": {"method": "r²SCAN", "program": "dft", "energy_above_hull_meV_per_atom": 60, "magnetic_order": "none"}, "notes_on_the_results": {"notes": ["The plasma frequency is 8.78 eV in the ab plane and 8.91 along c, with a root mean square of 8.82. On their own k-mesh, these sums have 0.38 states per eV and atom at the Fermi level.", "The resistivity times λ is 8.88 × 10⁻¹⁶ Ω m² in the ab plane and 8.60 along c, with a harmonic mean of 8.79.", "The remaining notes are on the crystal's structure and ground state.", "Started from a learned potential's guess instead, DFT relaxes the crystal into another form, with space group P4/mmm and 21.92 Å³ per atom, which is 39 meV per atom lower, and which the energy above the hull doesn't count."]}, "run_times": {"this_property": ["r²SCAN single point with band energies (10 atoms, 256 k-points, bands at 56 k-points): 20 s on 4 vCPUs (AMD EPYC).", "r²SCAN single point with band energies, 8 runs (10 atoms, 256 k-points): from 8 s (bands at 112 k-points) to 29 s (bands at 1,520 k-points) on 16 vCPUs (AMD EPYC), summing to 1.8 min.", "BoltzTraP2, band interpolation and Boltzmann transport, 5 runs (10 atoms, 11 bands): from 21 s (56 irreducible k-points) to 35 s (1,520 irreducible k-points) on 4 vCPUs (AMD EPYC), summing to 2.1 min.", "Together these used 39 vCPU-minutes."]}}